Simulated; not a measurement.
{"molecule": "SiMe2Cl", "what": "The cross section and rate for the ionisation of chlorodimethylsilicon by electrons, with its polarisability, in the gas", "formula": "C2H6ClSi", "ligands": {"Me": "methyl"}, "about": "Each species is calculated as one molecule in vacuum, in its lowest form found. Molecules are chosen to fill series, and some have never been made.", "series": ["The ions of MMe2Cl, in the gas", "The ions of SiClX2, in the gas", "The ions of SiMe2X, in the gas", "The ions of SiMeₙCl, in the gas", "The ions of SiMe₃₋ₙClₙ, in the gas", "The ions of SiMe2Clₙ, in the gas"], "method": {"structure": "The lowest form found of the neutral, a doublet, from starts that the learned potential OrbMol-v2 proposed. It was relaxed in ωB97X-D3(BJ), in PySCF.", "cross_section": "The binary-encounter-Bethe (BEB) model of Kim and Rudd (Phys. Rev. A 50, 3954), a formula with no fitted constant, on the binding and kinetic energies of Hartree–Fock orbitals from PySCF 2.15.1. Those are in def2-TZVP. The level with the largest share (96%) of the orbital that ωB97X-D3(BJ)'s ion lacks is moved to ωB97M-V's vertical ionisation energy, as is any that lies above that, and the others keep Hartree–Fock's energies, which are often too deep. The rates depend strongly on those levels, so they're rougher than the peak. It's the total over all the ions that a collision gives, but leaves out excitation followed by autoionisation. Orbitals of like energies are listed together. Atoms beyond Ne have that basis uncontracted, and SBKJC core potentials, after Huo and Kim (Chem. Phys. Lett. 319, 576). Ionisation from those cores is left out.", "on_G₀W₀'s_levels": "The same sum, on ωB97X-D3(BJ)'s orbitals in that basis, with their binding energies from PySCF's G₀W₀ (density-fitted, by analytic continuation), and with no level moved. Each estimates a band of the photoelectron spectrum, without spin–orbit coupling, though beyond about 20 eV a real band often breaks up into satellites. Levels that DFT puts deeper than 40 eV only keep DFT's energies, and are marked so. A level's make-up is Löwdin's, in the free atoms' orbitals. Each spin has levels of its own, which only roughly stand for the ion's multiplets.", "dipole_and_polarisability": "ωB97M-V without its VV10 term, in PySCF, with all electrons in x2c-TZVPPall and diffuse functions. The polarisability is the electronic part alone, from the dipole in small static fields."}, "checks_against_measurements": ["On 13 measured peak cross sections of main-group molecules (etchants, CO2 and halides of Si, Ga, Ge and Sn), BEB on Hartree–Fock's levels is off by a mean of 1.54 Å² (20.6%), and it misses the limits that were set beforehand (20% in values, 50% in their differences, and 85% of those with the right sign). Its mean signed error is -9.8%, and its largest is 3.71 Å². Its differences between related molecules are 38% off, and 10 of the 11 that are clearly not zero have the right sign. On those 13, BEB on G₀W₀'s levels is off by 22.7%, and misses the limits too. On 7 more (alcohols, oxides of nitrogen and C2H2), which are too few to judge, the two are off by 12.5% and 20.6%, or 16.1% and 19.5% with a rough value for SiMe4.", "The rates, and the cross sections away from the peak, aren't checked.", "On 240 measured photoelectron bands up to 20 eV, of 50 small closed-shell molecules with no metal (matched in order), G₀W₀ is off by a mean of 0.24 eV (1.6%) and at most 1.0 eV, which passes the limit of 3% that was set beforehand. On 58 measured first bands of closed shells, many with heavy atoms, G₀W₀ is off by a mean of 0.15 eV (1.3%) and at most 0.5 eV, which passes the limit of 3% that was set beforehand. Radicals' aren't checked.", "On 16 measured polarisabilities (of hydrides, halides, three metallocenes and OsO4), ωB97M-V is off by a mean of 0.31 Å³ (3.6%), which passes the limit of 6% that was set beforehand, as do its trends. It had no case like this one, so this counts as unchecked."], "vertical_ionisation_energy_eV": {"ωB97M-V": 7.71, "PBE0-D3(BJ)": 7.89, "r²SCAN-D4": 7.9, "B2GP-PLYP-D3(BJ)": 7.83, "CCSD(T)": 7.87}, "Hartree–Fock_orbitals_[binding_eV,kinetic_eV,electrons]": [[8.8, 19.4, 1, "moved to the ionisation energy"], [11.7, 27.3, 2], [12.4, 22.7, 1], [12.8, 22.7, 1], [13.2, 24.3, 3], [13.6, 24.7, 1], [15.2, 25.6, 4], [15.7, 24.1, 3], [15.9, 23.2, 1], [17.1, 19.4, 1], [18.0, 18.0, 1], [25.6, 33.2, 2], [26.3, 30.1, 2], [29.5, 14.0, 2], [305.2, 435.9, 4]], "BEB_cross_section_Å²": {"8 eV": 0.0476, "10 eV": 0.385, "12 eV": 0.713, "15 eV": 1.83, "20 eV": 4.72, "30 eV": 8.69, "50 eV": 11.8, "70 eV": 12.2, "100 eV": 11.7, "200 eV": 8.97, "500 eV": 5.12, "1000 eV": 3.07}, "its_peak": {"eV": 68, "Å²": 12.2}, "BEB_rate_coefficient_for_Maxwellian_electrons_m³_per_s": {"kT = 2 eV": {"value": 4.8e-16, "with_the_methods'_highest_and_lowest_ionisation_energies": [4.3e-16, 4.8e-16]}, "kT = 3 eV": {"value": 3e-15, "with_the_methods'_highest_and_lowest_ionisation_energies": [2.9e-15, 3e-15]}, "kT = 5 eV": {"value": 1.8e-14, "with_the_methods'_highest_and_lowest_ionisation_energies": [1.7e-14, 1.8e-14]}, "kT = 10 eV": {"value": 8.8e-14, "with_the_methods'_highest_and_lowest_ionisation_energies": [8.7e-14, 8.8e-14]}}, "on_G₀W₀'s_levels": {"G₀W₀_levels_[binding_eV,kinetic_eV,electrons,make-up]": [[8.2, 19.6, 1, "54% Si 3p"], [11.1, 27.8, 2, "51% Cl 3p, 37% C 2p"], [11.8, 22.9, 1, "90% Cl 3p"], [12.1, 22.9, 1, "84% Cl 3p"], [12.5, 24.8, 3, "44% Cl 3p, 33% C 2p"], [12.9, 25.1, 1, "53% Cl 3p, 27% C 2p"], [14.4, 26.0, 4, "58% C 2p, 36% H 1s"], [14.9, 24.0, 4, "57% C 2p, 32% H 1s"], [16.0, 19.3, 1, "32% C 2p, 28% Cl 3p"], [16.5, 18.6, 1, "31% C 2p, 29% Si 3s"], [22.6, 34.2, 2, "52% C 2s, 37% H 1s"], [23.1, 30.5, 2, "48% C 2s, 32% H 1s"], [25.0, 14.0, 2, "80% Cl 3s"], [279.3, 435.5, 4, "99% C 1s", "DFT's"]], "BEB_cross_section_Å²": {"10 eV": 0.267, "12 eV": 0.648, "15 eV": 2.1, "20 eV": 5.42, "30 eV": 9.8, "50 eV": 13.0, "70 eV": 13.4, "100 eV": 12.7, "200 eV": 9.69, "500 eV": 5.5, "1000 eV": 3.29}, "its_peak": {"eV": 66, "Å²": 13.4}, "BEB_rate_coefficient_for_Maxwellian_electrons_m³_per_s": {"kT = 2 eV": 4.4e-16, "kT = 3 eV": 3.2e-15, "kT = 5 eV": 2e-14, "kT = 10 eV": 9.9e-14}, "agreement": "Its first level, at 8.16 eV, is 6% above ωB97M-V's vertical ionisation energy. Its peak is 10% above that on Hartree–Fock's levels, and its rate at kT = 3 eV is 4% above theirs."}, "in_ωB97M-V": {"dipole_moment_D": 2.08, "mean_polarisability_Å³": 10.6}, "atoms_in_ωB97X-D3(BJ)_Å": "Si 0.000 0.000 0.000; C -0.517 -0.159 1.792; H -1.368 -0.835 1.898; H 0.310 -0.541 2.395; H -0.806 0.824 2.179; C 1.413 1.209 -0.216; H 1.121 2.189 0.175; H 1.677 1.322 -1.269; H 2.296 0.865 0.330; Cl -1.624 0.729 -1.063", "run_times": ["ωB97X-D3(BJ) relaxations of a neutral species, with its vibrations, and its single points in four functionals and with spin–orbit coupling, and its ions at that structure, its Hartree–Fock orbitals and its dipole in small fields, in PySCF (10 atoms): 636 s on 4 vCPUs (AMD EPYC).", "ωB97X-D3(BJ) single points of a neutral and its cation, with the neutral's Hartree–Fock orbitals and G0W0 levels, in PySCF (10 atoms): 38 s on 4 vCPUs (AMD EPYC)."]}